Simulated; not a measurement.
{"material": "amorphous Zr₇₄Si₂₆ oxide", "nominal_atomic_percent": {"O": 66.67, "Si": 8.67, "Zr": 24.67}, "how_its_cells_were_made": "The learned potential PET-MAD-S 1.6 cooled 6 melts of about 102 atoms (starting temperature 3800 to 4300 K) at 84 to 95 K/ps, with its pressure corrected to DFT's, to 45% of their starting temperature, and then to 300 K in a few ps. VASP, in r²SCAN+rVV10 without spin, then relaxed each glass's atoms and volume at 0 K. Springs kept the hot anions from pairing. So fast a quench leaves more disorder than a real glass has, and the composition may really crystallise or unmix.", "cell": "Number 1 of 6. One cell's values scatter about the glass's.", "atoms_in_the_cell": {"O": 68, "Si": 9, "Zr": 25}, "structure": {"method": "A learned potential's quench, last relaxed in r²SCAN+rVV10 by our DFT code.", "cubic_cell_side_angstrom": 10.876, "positions_angstrom": {"O": [[0.09, 7.8, 7.5], [7.12, 7.77, 4.01], [7.0, 10.54, 0.79], [2.66, 1.31, 5.1], [5.66, 2.2, 0.98], [3.22, 7.26, 8.46], [3.19, 5.06, 10.46], [2.3, 6.1, 1.76], [9.44, 0.29, 6.6], [8.01, 9.9, 9.37], [9.54, 8.49, 0.92], [4.04, 9.97, 4.68], [9.99, 10.49, 2.24], [3.8, 1.77, 2.75], [5.97, 0.69, 3.34], [0.33, 2.18, 6.82], [7.8, 7.37, 9.79], [7.6, 5.01, 1.13], [1.24, 1.68, 2.9], [1.73, 6.55, 4.28], [2.65, 3.76, 3.96], [1.97, 10.54, 7.21], [8.66, 6.39, 7.52], [8.75, 2.24, 0.78], [9.9, 4.39, 0.27], [5.66, 8.58, 8.51], [2.23, 10.03, 9.97], [9.73, 7.83, 3.81], [8.63, 2.79, 6.34], [10.67, 6.41, 1.54], [4.5, 4.3, 1.86], [4.34, 3.13, 9.29], [8.48, 8.74, 6.49], [10.56, 4.08, 3.07], [7.59, 3.17, 3.26], [10.09, 5.51, 5.5], [1.57, 3.48, 0.83], [4.4, 1.2, 7.29], [2.33, 8.21, 6.21], [5.16, 5.79, 8.01], [4.71, 9.4, 0.74], [10.75, 9.32, 9.46], [9.77, 1.78, 3.82], [9.74, 4.06, 8.11], [0.68, 0.73, 0.37], [1.97, 1.76, 9.13], [3.38, 3.63, 6.92], [5.52, 4.92, 3.92], [7.58, 3.72, 9.78], [2.03, 9.08, 1.82], [6.81, 10.8, 6.13], [4.97, 7.16, 10.41], [4.66, 7.03, 2.46], [1.77, 5.69, 6.81], [9.19, 1.58, 8.75], [5.22, 2.65, 5.0], [1.2, 4.83, 9.03], [7.28, 7.7, 1.4], [3.91, 6.09, 5.4], [8.65, 10.32, 4.32], [8.46, 5.61, 3.64], [1.67, 7.58, 10.53], [0.41, 10.4, 4.52], [3.38, 1.12, 0.32], [6.16, 1.19, 9.24], [10.21, 6.55, 9.67], [7.16, 5.13, 5.94], [6.13, 3.21, 7.45]], "Si": [[9.67, 1.81, 7.21], [4.83, 7.23, 8.77], [2.54, 2.17, 3.69], [10.07, 0.22, 3.76], [8.29, 10.26, 5.95], [2.43, 6.67, 5.75], [2.06, 0.72, 10.34], [5.25, 2.15, 8.33], [8.38, 3.78, 0.3]], "Zr": [[7.89, 0.92, 10.1], [8.96, 6.53, 0.36], [5.18, 0.59, 5.26], [9.02, 3.63, 4.44], [1.64, 8.76, 8.42], [3.72, 3.22, 0.39], [5.08, 0.35, 1.53], [6.59, 6.26, 2.73], [10.87, 2.56, 1.64], [6.46, 8.82, 10.45], [3.15, 4.97, 8.46], [3.35, 7.81, 0.95], [0.49, 9.46, 0.63], [9.18, 8.33, 8.56], [5.69, 2.93, 2.99], [2.26, 1.84, 7.17], [8.49, 8.94, 2.64], [10.75, 5.69, 7.68], [8.39, 6.82, 5.43], [3.47, 5.51, 3.26], [2.17, 10.0, 5.28], [7.87, 4.38, 7.84], [10.77, 6.09, 3.47], [1.09, 5.53, 0.08], [5.19, 4.45, 5.95]]}}, "density": {"method": "The volume that VASP's r²SCAN+rVV10 gave after the learned potential's quench.", "known_error": "It was 4% from the measured density (root mean square) in 45 oxide glasses and dense films.", "g_per_cm3": 4.67}, "thermal_conductivity": {"method": "Calculated by the harmonic theory of Allen and Feldman, in r²SCAN+rVV10 without spin, by our plane-wave PAW DFT code. That relaxed the cell's atoms again at its volume, to 0.003 eV/Å, and found its force constants by perturbation theory, at 500 eV and Γ. They were interpolated to 4×4×4 wavevectors, with the long-ranged forces of the Born charges. A mode's diffusivity sums its couplings to the others by the heat flux, and we gave that sum's delta function a Gaussian's standard deviation of 1.2 meV, which is four spacings of the lower half of the modes. The modes have Bose–Einstein statistics, and the structure is frozen at every temperature. Anharmonicity, the long free paths of sound waves, any electrons' heat and a film's interfaces are left out.", "known_error": "It usually reads low, and it failed its check on films. For about 55 bulk oxide glasses at room temperature, it gave a median 0.8 of the measured value, and 0.65 to 1.1 for eight in ten. About a quarter of those were measured as diffusivities, which we multiplied by our own heat capacities. For 19 oxide and nitride films the median was 0.8 too, but that range was 0.5 to 1.6, and it predicted the changes between one laboratory's films no better than assuming none. In–Zn and In–Ga–Zn oxides read 0.45 to 0.75, and no oxide of Hf or Zr could be checked. Other temperatures are nearly unchecked, and the cold values can be much lower still, as Si₃N₄'s was at 100 K.", "at_300_k_w_per_m_k": 0.871, "along_x_y_and_z_at_300_k_w_per_m_k": [0.871, 0.857, 0.884], "by_temperature_w_per_m_k": {"100 K": 0.422, "150 K": 0.595, "200 K": 0.72, "250 K": 0.808, "300 K": 0.871, "400 K": 0.951, "500 K": 0.996, "600 K": 1.02}}, "dielectric_response": {"method": "Perturbation theory in r²SCAN+rVV10 by our DFT code, on a shifted 2×2×2 mesh, with the ions' part from the harmonic modes at Γ. One soft mode can dominate that part in a cell.", "known_error": "These weren't themselves checked against measurements. In 356 oxide cells both constants were a median 2% above those of a method in VASP, whose static constant erred by about 25% against measured oxides. That one was 1.6 to 1.8 times too high for five of nine films with much La or Zr, and only 0.4 to 0.6 of the four highest measured constants, those of Nb₂O₅, SrTa₂O₆, LaLuO₃ and a bismuth borate.", "electronic_dielectric_constant": 3.98, "static_dielectric_constant": 16.8, "mean_born_charges_e": {"O": -2.29, "Si": 3.68, "Zr": 4.91}}, "run_times": ["r²SCAN+rVV10 relaxation, perturbation theory with a field and Allen–Feldman sums in our DFT code (102 atoms): 505 s on 16 vCPUs (AMD EPYC)."]}